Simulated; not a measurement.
{"formula": "Na3Sb", "space_group": "P6_3/mmc", "property": "relaxed structure and ground state", "method": {"name": "B3LYP", "program": "dft", "in_general": "The crystal is relaxed with density functional theory in a plane-wave PAW code, using B3LYP, a hybrid functional that was fitted to molecules, with a fifth of exact exchange, with spin. DFT starts from a learned potential's guess (PET-MAD or PET-OMat) where that lies near the starting structure, and from the starting structure too where the guess goes far. A few collinear magnetic orders are tried wherever a moment survives, and the relaxation keeps the starting symmetry unless such an order lowers it. All this is at 0 K, for perfectly ordered crystals, without zero-point energy, spin–orbit coupling, a Hubbard U or long-range dispersion forces. Here r²SCAN relaxes each crystal first and searches its magnetic orders. B3LYP then relaxes it again on a coarser k-mesh, and its energy is corrected to the usual mesh by the change that r²SCAN shows between the two. In HSE06, where we tested it, that leaves an error of about 2 meV per atom in an insulator, and up to 20 in a metal. Where both functionals give a crystal no moments and a gap of over 0.15 eV, and r²SCAN shows that the coarser mesh displaces its structure, that is corrected in the same way."}, "values": {"volume_Å3_per_atom": 29.76, "density_g_per_cm3": 2.66, "band_gap_eV": 1.39, "least_direct_gap_eV": 1.39, "magnetic_order": "none"}, "structure": {"cell": {"a": 5.368, "c": 9.542}, "sites": [["Na", "2b", 0, 0, 0.25], ["Na", "4f", "1/3", "2/3", 0.5828], ["Sb", "2c", "1/3", "2/3", 0.25]], "relaxed_in": "B3LYP", "starting_structure": "a measured one from the Crystallography Open Database", "before_relaxation": {"space_group": "P6_3/mmc", "cell": {"a": 5.355, "c": 9.496}, "sites": [["Na", "2b", 0, 0, 0.25], ["Na", "4f", "1/3", "2/3", 0.583], ["Sb", "2c", "1/3", "2/3", 0.25]]}}, "measured": ["Measured at an unlisted temperature: a = 5.355 Å and c = 9.496 Å (Zeitschrift für Physikalische Chemie, Abteilung B: Chemie der Elementarprozesse, Aufbau der Materie 37, 323, 1937; COD 1010292). Cells that old were often given in kX units, and so may be 0.2% too short. The relaxed volume is 1.0% larger. In the measured cell, the relaxed fractional coordinates put every atom within 0.01 Å of its measured place."], "notes_on_the_results": {"notes": ["Relaxed Na₃Sb: space group P6_3/mmc, 8 atoms in the primitive cell, 29.76 Å³ per atom, 2.66 g/cm³", "Neighbours: Na1 has 3 Sb at 3.10 Å and 6 Na at 3.49 Å. Na2 has 4 Sb (1 at 3.18 and 3 at 3.49 Å) and 7 Na (1 at 3.19, 3 at 3.48 and 3 at 3.49 Å). Sb has 11 Na (3 at 3.10, 2 at 3.18 and 6 at 3.49 Å).", "Elemental Sb couldn't be calculated in B3LYP, so there is no formation energy.", "Magnetism: no moments.", "r²SCAN had relaxed the crystal to 29.15 Å³ per atom.", "Band gap (B3LYP): 1.39 eV, direct, at Γ. On this structure r²SCAN's gap is 0.93 eV, and direct."]}, "run_times": {"this_calculation": ["r²SCAN single point, 4 runs (8 atoms): from 5 s (48 k-points) to 9 s (75 k-points, spin-polarised) on 4 vCPUs (Intel Xeon), summing to 29 s.", "r²SCAN relaxation (8 atoms, 108 k-points, 4 steps): 8 s on 4 vCPUs (Intel Xeon).", "B3LYP relaxation (8 atoms, 48 k-points, 4 steps): 36 s on 16 vCPUs (Intel Xeon).", "r²SCAN single point with band energies, 2 runs (8 atoms, 144 k-points): 6 s (bands at 3 k-points) and 10 s (bands at 64 k-points) on 4 vCPUs (Intel Xeon).", "B3LYP single point (8 atoms, 75 k-points): 30 s on 16 vCPUs (Intel Xeon).", "B3LYP single point with band energies (8 atoms, 75 k-points, bands at 1 k-point): 20 s on 16 vCPUs (AMD EPYC).", "Together these used 26 vCPU-minutes."]}}